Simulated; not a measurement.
{"formula": "ScHfSnC", "space_group": "P6_3mc", "property": "optical response and colour of a metal", "method": {"name": "r²SCAN", "program": "our DFT code", "known_error": "In our tests on 21 metals, its reflectance near 633 nm missed the measured one by 4 percentage points in the median, but by 19 to 28 in copper, TiN and AuAl₂, and in an earlier test by 38 in VN."}, "notes": ["The spectrum is that of independent particles, without local fields or spin–orbit coupling. The free electrons' damping isn't calculated, but taken as 0.1 eV. The transitions between bands are smeared by 0.1 eV, and their lifetimes, which would smooth peaks and dips, are left out.", "A reflectance is a flat surface's at normal incidence, and the colour is that of its mirror reflection in daylight. They and ε are means over polarisations. The film is free-standing and has that mean ε, and the sunlight is AM1.5G. The sphere is far smaller than the wavelength, and a value for a range is a mean over photon energy. The dip is the lowest clear local minimum from 390 to 750 nm, and its place is only rough.", "The lowest plasmon is taken as the first energy at which ε₁ rises through zero with an ε₂ under 2, or under 5 if that zero is sharp. The strongest peak of energy loss can lie far higher. Over 8 eV ε₁ often grazes zero, so the plasmon can be many eV wide, and another zero could have counted. Its energy hasn't been tested against measurement."], "values": {"unscreened_plasma_energy_of_free_electrons_eV": 3.89, "least_unscreened_plasma_energy_over_polarisations_eV": 1.42, "polarisation_of_plasmon_and_onset": "across c", "lowest_plasmon_eV": 15.6, "interband_onset_eV": null, "reflectance_percent": {"450 nm": 49, "550 nm": 53, "633 nm": 51, "650 nm": 51}, "permittivity_at_633_nm": {"ε1": 3.3, "ε2": 19}, "dip_in_reflectance": {"wavelength_nm": 740, "reflectance_percent": 49}, "interband_ε2": {"0.5 eV": 52, "0.75 eV": 39, "1 eV": 29, "1.25 eV": 22, "1.5 eV": 18, "2 eV": 19, "3 eV": 11, "5 eV": 9.7}, "colour_CIELAB": {"L*": 77, "a*": 0, "b*": 3, "C*": 3}, "sunlight_absorbed_by_an_opaque_piece_percent": 46, "daylight_through_a_10_nm_film_percent": 27, "width_of_hyperbolic_range_eV": 0.06, "absorption_of_a_small_sphere_in_water_um2_per_um3": {"400 to 700 nm": 15, "700 to 1350 nm": 5.5}, "mean_interband_ε2_from_800_to_2500_nm": 31}, "structure": {"cell": {"a": 3.352, "c": 14.567}, "sites": [["Sc", "2b", "1/3", "2/3", 0], ["Hf", "2b", "1/3", "2/3", 0.3332], ["Sn", "2b", "1/3", "2/3", 0.6683], ["C", "2a", 0, 0, 0.4133]], "relaxed_in": "r²SCAN", "starting_structure": "a calculated one from the Open Quantum Materials Database"}, "ground_state": {"method": "r²SCAN", "program": "our DFT code", "energy_above_hull_meV_per_atom": 46, "magnetic_order": "none"}, "repeats": [{"of": "a metal's optical spectrum", "report": ["Where the record gives no value, any figure that this repeat has for it isn't a value either.", "Optical spectrum by independent particles, in VASP with r²SCAN, on the structure that r²SCAN relaxed in our DFT code, without local fields or spin–orbit coupling. It takes from our DFT code what the highest bands add to ε₁. The free electrons' damping isn't calculated, but taken as 0.1 eV. VASP smears the transitions by 0.21 eV, against 0.1 in our DFT code, so more of the lowest ones' absorption can show at 0.5 eV.", "The free electrons' plasma energy is 3.92 eV (4.7 across c and 1.6 along c). The plasmon is given for light polarised across c, where the crystal conducts best. That polarisation's ε₁ first rises through zero at 3.47 eV, but with an ε₂ of 9.6 that is too damped to count as a plasmon. The lowest zero that is sharp, or has little loss, is the plasmon at 16.29 eV.", "The transitions between bands give a mean ε₂ of 32 at 0.5 eV, 29 at 1 eV, 19 at 2 eV, 12 at 3 eV and 10 at 5 eV. Up to 8 eV, it has a peak of 39 at 0.7 eV. For light polarised across c, their ε₂ is already over 1 at 0.3 eV, the lowest energy that is looked at, so no onset is given. A clear window, in which it stays under 1 just above the plasmon, is looked for only where the plasmon lies under 5 eV.", "At 633 nm (1.96 eV) the mean ε is 3.1 + 19i, which carries no surface plasmon at this wavelength, so that the quality −ε₁/ε₂ counts as 0, and a flat surface reflects 51%, as a mean over polarisations. By axis, ε is −1.2 + 22i across c and 12 + 12i along c. By axis it reflects 56% across c and 40% along c, a contrast of 16 points.", "It reflects 48% at 450 nm, 52% at 550 nm and 51% at 650 nm. In daylight that is a lightness L* of 77, with a* = −1 (red is positive and green negative) and b* = 3 (yellow is positive and blue negative), for a chroma of 4.", "An opaque piece absorbs 47% of sunlight (AM1.5G), and a free film 10 nm thick, with its ε averaged over directions, would pass 27% of daylight.", "A sphere of it in water, far smaller than the wavelength, has a cross-section for absorption, in μm² for each μm³, of 15 from 400 to 700 nm and 5.5 from 700 to 1350 nm, as means over photon energy. It has no strong, clear peak between 0.5 and 5 eV, but rises to 56 by 5 eV. The sphere's plasmon needs ε₁ near −3.5 and a small ε₂.", "From 800 to 2500 nm the transitions between bands give a mean ε₂ of 29. Within that range their ε₂ is 32 at 0.5 eV, 39 at 0.75 eV, 29 at 1 eV, 22 at 1.25 eV and 18 at 1.5 eV.", "From 0.35 eV to 0.43 eV it is hyperbolic: ε₁ is negative for one polarisation and positive for another, and in both larger in size than ε₂. The loss matters least at 0.40 eV, where ε is −75 + 62i across c and 24 + 22i along c. Its lower end is set by the positive ε₁, and just beyond it ε is 20 + 21i along c. Its upper end is set by the negative ε₁, and just beyond it ε is −56 + 57i across c.", "These values are from the mean of the spectra on several k-meshes, whose plasma energies are 3.9, 3.9 and 4.0 eV."]}], "notes_on_the_results": {"notes": ["The free electrons' plasma energy is 3.89 eV (4.7 across c and 1.4 along c). The plasmon is given for light polarised across c, where the crystal conducts best. That polarisation's ε₁ first rises through zero at 1.67 eV, but with an ε₂ of 21 that is too damped to count as a plasmon. The lowest zero that is sharp, or has little loss, is the plasmon at 15.60 eV.", "Up to 8 eV, the mean ε₂ of the transitions between bands has a local peak of 50 at 0.6 eV. For light polarised across c, the ε₂ of the transitions between bands is already over 1 at 0.3 eV, the lowest energy that is looked at, so no onset is given. A clear window, in which it stays under 1 just above the plasmon, is looked for only where the plasmon lies under 5 eV.", "At 633 nm, by axis, ε is −1.2 + 23i across c and 12 + 12i along c. Depending on the polarisation, it reflects 57% across c and 40% along c, a contrast of 16 points by the unrounded values.", "The absorption of a small sphere of it in water has no strong, clear peak between 0.5 and 5 eV, but rises to 59 μm² per μm³ by 5 eV. The sphere's plasmon needs ε₁ near −3.5 and a small ε₂.", "From 0.3 eV, the lowest energy that is looked at, to 0.36 eV the crystal is hyperbolic: ε₁ is negative for one polarisation and positive for another, and in both larger in size than ε₂. The loss matters least at 0.30 eV, where ε is −143 + 90i across c and 31 + 17i along c. Its upper end is set by the negative ε₁, and just beyond it ε is −70 + 75i across c."]}, "run_times": {"this_property": ["Our DFT code, r²SCAN single point with independent-particle optics (8 atoms, 507 k-points, 119 bands, k·p interpolation between the k-points): 51 s on 4 vCPUs (AMD EPYC)."]}}